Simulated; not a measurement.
{"material": "amorphous SiO₂/largely crystalline HfO₂ with an oxide layer of 75% Yb and 25% Sr", "family": "dipole layers between amorphous silica and largely crystalline hafnia", "design": {"dopant": "Yb", "codopant": "Sr", "share": 25}, "added_cations_1e14_per_cm2": {"Sr": 1.81, "Yb": 5.44}, "method": "Learned potentials made this structure. NEP89 quenched the two films, and PET-MAD relaxed them, and then, with every mass set to 25 u, melted the middle of the stack at 5000 K, held it at 3200 K for 4.5 ps, cooled it to 1400 K in 9 ps and then to 100 K, and relaxed it. r²SCAN in VASP at 420 eV (PAW, Γ point, dipole correction) then relaxed it for up to 12 steps, towards 0.12 eV/Å. Atoms tagged 0 stayed where the potentials put them, and those tagged 2 moved as one body. A threshold shift is the vacuum step of a blank, which is the same stack with a layer of HfO₂, less this stack's. The learned potential is poor for open 4f shells, so it melted Lu in place of Yb, and only the DFT relaxation tells the two apart. There Yb is trivalent, with its 4f electrons held in the core, so their levels are left out of the gap. Our DFT code has no PAW file of Eu, Gd or Yb with 4f in the core, so VASP calculated these cells. The undoped ones are our DFT code's.", "check_against_measurements": "This method missed its check: for six elements, differences between mean shifts were 0.32 V off, where 0.25 was allowed and predicting no change gives 0.44. That supports a large change's direction, and not its size. The other quantities are unchecked. Measured with Sr alone, in other stacks: the most negative of five caps of unknown dose (Kirsch et al., Applied Physics Letters, 2008), whose shifts were 0.25 to 0.6 V in size (Sivasubramani et al., VLSI Symposium 2007). No measured shift was compared for Yb.", "limits": "There is no silicon channel, gate metal or fixed charge, and the layer was put at the interface by hand. The potentials have no explicit long-range electrostatics. PET-MAD's energies favour large dipoles more than r²SCAN's do, so it probably exaggerates differences between layers. The slab's free faces can set its gap. The melt's height is fixed by an assumed volume for each oxide, which the added thickness mostly repeats.", "note": "This is one small glass. Its step scatters from glass to glass by 0.6 to 1.2 V, depending on the layer, so only the mean of many is a prediction. A state's shares are of its weight inside VASP's PAW spheres, and another division would give other shares.", "zero_of_the_shifts": "The blank only adds HfO₂ to HfO₂, which should shift nothing, yet its vacuum step lies 0.26 ± 0.05 V from that of the stack with no layer, for an unknown cause. So the zero of these shifts is unsure by about that much, and those from the blank were mostly more negative than the measured ones.", "threshold_shift_of_all_cells_V": {"mean": -0.468, "standard_error": 0.078, "cells": 127, "mean_from_the_stack_with_no_layer": -0.205}, "r2SCAN": {"vacuum_step_hafnia_less_silica_eV": -2.048, "slab_gap_eV": 3.79, "highest_filled_state_shares": {"O": 0.9, "Si": 0.0, "Hf": 0.02, "Yb": 0.08, "Sr": 0.0}, "lowest_empty_state_shares": {"O": 0.18, "Si": 0.0, "Hf": 0.81, "Yb": 0.01, "Sr": 0.0}, "threshold_shift_V": 1.3, "largest_force_left_eV_per_angstrom": 0.217, "dopants": {"Sr": {"effective_coordination_number": 6.48, "oxygen_bond_angstrom": 2.616, "share_of_its_oxygens_on_Si": 0.92, "share_of_its_oxygens_on_Hf": 0.08}, "Yb": {"effective_coordination_number": 4.97, "oxygen_bond_angstrom": 2.21, "share_of_its_oxygens_on_Si": 0.43, "share_of_its_oxygens_on_Hf": 0.52}}, "Si_O_Si_bridges": 40, "oxygens_on_one_Si": 17, "O_O_bonds": 0}, "structure_from_the_learned_potentials": {"cell_angstrom": [10.5, 10.5, 29.0], "elements": "O Si Si O Si Si O O O O O O O O Si Si O Si O O Si O Si O O O O O O O O O Si Si Si Si O Si O O O O O O O O O Si Si Si O O Si O Si Si Si O O Si O Si O O O O O O O O Si O O O O Hf O Hf Hf O O Hf O O Hf O O O O O O O O O Hf O O O O Hf Hf O Hf Hf Hf O O Hf O Hf O O Hf Hf Hf O Hf O Hf Hf O Hf O O O O O O O O O O O O Hf O O Hf O O Hf Hf O O Yb O O Sr O O Yb O O O O Yb Yb Sr Yb O O Yb O", "tags": "0011110101001001111010101000011110000011100111111000010001011110000010012121122121112112222211121212122112222122222112121111111221211112222112121111111111111111111", "positions_angstrom": [[3.792, 8.636, 7.662], [7.759, 6.128, 5.929], [9.301, 1.279, 9.422], [5.868, 6.621, 14.487], [10.494, 8.786, 8.892], [1.042, 7.796, 11.552], [2.529, 9.743, 5.733], [3.998, 5.378, 9.827], [0.84, 8.974, 7.536], [9.499, 7.513, 8.836], [9.82, 1.981, 8.064], [0.315, 0.647, 6.044], [10.01, 7.332, 11.79], [5.934, 2.507, 5.638], [5.158, 8.145, 8.403], [2.45, 3.18, 15.731], [7.143, 7.264, 12.291], [3.211, 1.079, 9.063], [6.058, 0.164, 10.266], [5.305, 6.587, 8.021], [0.362, 1.532, 17.381], [7.894, 6.068, 7.54], [3.472, 5.661, 11.335], [7.062, 10.428, 5.593], [5.461, 2.721, 10.322], [6.581, 5.103, 5.481], [7.075, 1.338, 7.791], [5.059, 8.904, 5.355], [7.426, 7.683, 5.52], [5.136, 8.357, 9.998], [4.833, 9.544, 12.399], [7.829, 1.751, 9.967], [6.044, 6.205, 12.916], [0.003, 4.905, 6.068], [1.467, 10.311, 6.818], [2.9, 5.617, 5.862], [6.392, 8.9, 7.66], [5.436, 4.038, 5.946], [3.43, 4.122, 11.846], [2.088, 6.504, 11.403], [10.296, 1.521, 10.696], [0.161, 3.307, 5.914], [8.515, 2.015, 5.742], [4.592, 6.411, 12.213], [1.03, 8.594, 10.105], [1.496, 8.856, 12.676], [2.827, 2.369, 9.976], [9.924, 1.32, 12.283], [6.166, 1.531, 9.232], [7.073, 1.446, 6.172], [10.377, 5.223, 7.667], [4.625, 1.343, 8.37], [3.629, 8.592, 6.026], [8.829, 5.208, 9.917], [6.535, 8.962, 6.022], [9.963, 1.967, 6.444], [4.356, 5.309, 8.286], [10.475, 0.437, 16.295], [9.2, 5.596, 5.347], [3.953, 2.763, 11.101], [3.388, 10.361, 10.218], [4.804, 9.759, 10.806], [9.482, 10.1, 9.165], [1.372, 5.433, 5.394], [4.016, 4.548, 5.275], [2.956, 5.472, 7.487], [5.168, 4.098, 7.561], [2.117, 0.875, 7.891], [0.704, 0.902, 13.194], [3.246, 7.139, 5.454], [9.157, 5.873, 8.52], [8.735, 0.234, 12.487], [4.239, 7.454, 23.725], [8.322, 4.957, 18.8], [0.741, 10.268, 23.68], [6.397, 1.276, 19.83], [9.551, 2.464, 17.971], [0.741, 3.648, 22.19], [4.241, 8.9, 22.203], [8.503, 3.036, 15.658], [5.993, 5.063, 21.709], [2.112, 7.394, 19.631], [1.011, 9.073, 20.098], [7.442, 5.69, 16.529], [4.24, 3.647, 22.192], [3.487, 2.084, 15.227], [0.507, 7.542, 15.556], [5.993, 10.313, 21.719], [0.74, 5.014, 23.665], [7.738, 10.267, 23.68], [7.743, 5.014, 23.665], [2.491, 5.062, 21.709], [5.271, 9.523, 15.892], [4.374, 1.294, 19.963], [7.312, 6.7, 18.554], [7.738, 2.21, 23.721], [10.416, 5.296, 16.83], [7.738, 7.454, 23.724], [6.486, 1.856, 17.933], [5.99, 6.31, 23.295], [9.074, 6.888, 15.705], [4.239, 2.208, 23.723], [0.741, 8.901, 22.206], [9.897, 3.719, 14.512], [9.556, 1.773, 19.905], [2.491, 2.533, 21.908], [9.491, 7.787, 21.914], [7.74, 8.901, 22.204], [9.489, 10.314, 21.724], [5.18, 5.683, 16.169], [5.99, 7.787, 21.912], [2.49, 10.314, 21.721], [9.49, 6.308, 23.295], [9.489, 1.066, 23.304], [2.49, 6.309, 23.295], [0.407, 3.449, 20.078], [7.577, 3.592, 17.251], [0.74, 2.21, 23.72], [2.855, 0.091, 19.536], [5.99, 1.062, 23.302], [8.22, 0.264, 19.49], [1.82, 6.279, 16.618], [8.547, 8.562, 14.766], [1.974, 5.615, 18.556], [2.103, 8.062, 17.756], [3.719, 8.812, 19.969], [7.706, 8.034, 20.011], [9.49, 2.535, 21.91], [4.244, 10.266, 23.677], [3.451, 0.119, 17.656], [4.242, 5.013, 23.666], [5.432, 6.515, 17.962], [9.39, 2.839, 12.793], [5.759, 3.73, 16.357], [3.417, 9.062, 16.378], [9.491, 5.062, 21.708], [5.989, 2.534, 21.909], [7.739, 3.649, 22.191], [2.491, 7.788, 21.913], [0.068, 6.838, 19.618], [10.429, 5.012, 18.901], [2.49, 1.064, 23.303], [7.744, 2.75, 20.155], [0.74, 7.454, 23.724], [8.681, 5.686, 11.949], [0.747, 0.861, 18.883], [1.527, 2.592, 16.986], [8.05, 8.972, 10.88], [4.089, 1.697, 12.281], [9.329, 5.532, 14.091], [2.781, 0.157, 13.015], [1.338, 3.646, 14.64], [3.569, 7.058, 15.891], [6.76, 4.771, 12.662], [2.387, 9.842, 14.946], [0.166, 9.58, 14.593], [9.472, 8.863, 19.246], [6.789, 2.23, 12.504], [5.253, 1.366, 16.117], [8.699, 7.783, 17.561], [3.133, 4.621, 16.18], [6.52, 9.339, 14.216], [6.42, 0.888, 14.462]]}, "structure_after_r2SCAN": {"cell_angstrom": [10.5, 10.5, 29.0], "elements": "O Si Si O Si Si O O O O O O O O Si Si O Si O O Si O Si O O O O O O O O O Si Si Si Si O Si O O O O O O O O O Si Si Si O O Si O Si Si Si O O Si O Si O O O O O O O O Si O O O O Hf O Hf Hf O O Hf O O Hf O O O O O O O O O Hf O O O O Hf Hf O Hf Hf Hf O O Hf O Hf O O Hf Hf Hf O Hf O Hf Hf O Hf O O O O O O O O O O O O Hf O O Hf O O Hf Hf O O Yb O O Sr O O Yb O O O O Yb Yb Sr Yb O O Yb O", "tags": "0011110101001001111010101000011110000011100111111000010001011110000010012121122121112112222211121212122112222122222112121111111221211112222112121111111111111111111", "positions_angstrom": [[3.792, 8.636, 7.662], [7.759, 6.128, 5.929], [9.331, 1.225, 9.407], [5.938, 6.323, 14.425], [10.501, 8.758, 8.88], [1.071, 7.688, 11.5], [2.529, 9.743, 5.733], [4.018, 5.303, 9.827], [0.84, 8.974, 7.536], [9.482, 7.498, 8.846], [9.82, 1.981, 8.064], [0.315, 0.647, 6.044], [10.043, 7.252, 11.824], [5.934, 2.507, 5.638], [5.158, 8.145, 8.403], [2.47, 2.737, 15.493], [7.108, 7.22, 12.287], [3.212, 1.065, 9.056], [6.031, 0.139, 10.261], [5.305, 6.587, 8.021], [0.366, 1.034, 17.138], [7.894, 6.068, 7.54], [3.471, 5.569, 11.322], [7.062, 10.428, 5.593], [5.512, 2.704, 10.307], [6.581, 5.103, 5.481], [7.075, 1.338, 7.791], [5.059, 8.904, 5.355], [7.426, 7.683, 5.52], [5.158, 8.332, 9.995], [4.796, 9.442, 12.369], [7.86, 1.661, 9.975], [6.038, 6.07, 12.82], [0.003, 4.905, 6.068], [1.467, 10.311, 6.818], [2.9, 5.617, 5.862], [6.392, 8.9, 7.66], [5.436, 4.038, 5.946], [3.485, 4.044, 11.876], [2.07, 6.371, 11.35], [10.371, 1.381, 10.656], [0.161, 3.307, 5.914], [8.515, 2.015, 5.742], [4.574, 6.359, 12.19], [1.038, 8.508, 10.075], [1.592, 8.713, 12.612], [2.858, 2.346, 9.991], [10.0, 1.081, 12.23], [6.171, 1.511, 9.227], [7.073, 1.446, 6.172], [10.377, 5.223, 7.667], [4.625, 1.343, 8.37], [3.629, 8.592, 6.026], [8.838, 5.167, 9.894], [6.535, 8.962, 6.022], [9.963, 1.967, 6.444], [4.356, 5.309, 8.286], [10.447, -0.072, 16.088], [9.2, 5.596, 5.347], [4.013, 2.706, 11.096], [3.372, 10.309, 10.161], [4.768, 9.732, 10.792], [9.479, 10.055, 9.113], [1.372, 5.433, 5.394], [4.016, 4.548, 5.275], [2.956, 5.472, 7.487], [5.168, 4.098, 7.561], [2.117, 0.875, 7.891], [0.771, 0.674, 13.156], [3.246, 7.139, 5.454], [9.157, 5.873, 8.52], [8.856, -0.068, 12.379], [4.249, 6.906, 23.436], [8.381, 4.448, 18.557], [0.752, 9.721, 23.391], [6.401, 0.772, 19.576], [9.572, 1.987, 17.728], [0.751, 3.101, 21.901], [4.252, 8.352, 21.914], [8.535, 2.62, 15.446], [6.004, 4.516, 21.419], [2.112, 6.851, 19.364], [1.029, 8.53, 19.834], [7.462, 5.22, 16.346], [4.251, 3.1, 21.903], [3.442, 1.575, 14.956], [0.526, 7.081, 15.382], [6.003, 9.766, 21.429], [0.75, 4.466, 23.376], [7.749, 9.72, 23.39], [7.753, 4.467, 23.376], [2.502, 4.514, 21.42], [5.276, 9.118, 15.669], [4.387, 0.754, 19.731], [7.346, 6.17, 18.344], [7.749, 1.662, 23.432], [10.448, 4.742, 16.514], [7.749, 6.907, 23.434], [6.486, 1.398, 17.707], [6.0, 5.762, 23.006], [9.091, 6.517, 15.52], [4.249, 1.66, 23.434], [0.751, 8.354, 21.916], [9.972, 3.442, 14.451], [9.549, 1.273, 19.633], [2.502, 1.986, 21.619], [9.501, 7.24, 21.624], [7.751, 8.353, 21.915], [9.5, 9.766, 21.434], [5.217, 5.206, 15.98], [6.0, 7.239, 21.623], [2.5, 9.767, 21.432], [9.5, 5.761, 23.006], [9.499, 0.519, 23.015], [2.501, 5.762, 23.006], [0.417, 2.93, 19.81], [7.584, 3.118, 17.01], [0.751, 1.662, 23.43], [2.868, -0.436, 19.288], [6.0, 0.515, 23.013], [8.209, -0.225, 19.23], [1.859, 5.797, 16.352], [8.596, 8.182, 14.629], [1.984, 5.091, 18.28], [2.16, 7.541, 17.521], [3.733, 8.283, 19.714], [7.735, 7.538, 19.778], [9.5, 1.987, 21.62], [4.255, 9.718, 23.388], [3.49, -0.368, 17.44], [4.252, 4.466, 23.376], [5.456, 5.96, 17.796], [9.421, 2.555, 12.764], [5.789, 3.252, 16.079], [3.454, 8.575, 16.169], [9.502, 4.514, 21.418], [5.999, 1.987, 21.62], [7.75, 3.102, 21.901], [2.502, 7.24, 21.624], [0.08, 6.302, 19.3], [10.475, 4.464, 18.59], [2.501, 0.517, 23.014], [7.754, 2.248, 19.893], [0.751, 6.907, 23.435], [8.693, 5.612, 11.907], [0.754, 0.364, 18.642], [1.502, 2.118, 16.704], [7.946, 8.88, 10.686], [4.176, 1.588, 12.225], [9.328, 5.198, 13.94], [2.882, 0.089, 13.124], [1.428, 3.326, 14.4], [3.603, 6.56, 15.666], [6.758, 4.673, 12.458], [2.371, 9.436, 14.881], [0.195, 9.166, 14.33], [9.489, 8.377, 19.006], [6.848, 2.055, 12.497], [5.251, 0.904, 15.94], [8.694, 7.302, 17.37], [3.213, 4.11, 16.019], [6.587, 8.988, 14.033], [6.468, 0.524, 14.343]]}, "run_times": ["melt and quench of 2 cells with the learned potential PET-MAD, 64 runs (163 atoms): 2,283 to 5,986 s each on 4 vCPUs (AMD EPYC, Intel Xeon).", "r²SCAN relaxation in VASP, 127 runs (163 atoms): 1,312 to 5,011 s each on 16 vCPUs (AMD EPYC, Intel Xeon).", "HSE06 single point in VASP, 4 runs (163 atoms): 970 to 1,998 s each on 16 vCPUs (AMD EPYC)."]}